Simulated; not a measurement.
{"formula": "CsNiVBr6", "space_group": "C2", "property": "relaxed structure and formation energy", "method": {"name": "r²SCAN+U+rVV10 (U = 2.4 eV on Ni and 1 eV on V)", "program": "dft", "known_error": "On oxides and halides with a U in our tests, it missed measured formation enthalpies by 0.03 eV per atom and volumes by 2% on average. Its competing phases and elements may have used any of our builds. Put on one zero, their energies agreed within 0.13 meV per atom in nine of ten, but about one magnetic run in fifty ended in another state."}, "notes": ["A learned potential took the relaxation's first steps, and DFT finished it. No distortion of lower symmetry was looked for, except any that an order of spins or orbitals brings, so the crystal may be unstable against one.", "The hull is built from a list of measured and predicted phases of these elements, in the same method. Most of those were relaxed by a learned potential and then loosely by DFT, which in a few left the potential's cell as it was.", "The energies of the metals with a U, and of O₂, F₂ and Cl₂, each have a shift that is fitted to measured formation enthalpies.", "A label such as Br1 counts that element's sites, in the structure's order.", "The crystal's structure is within 0.1 Å of space group P312.", "The formation energy is relative to bcc Cs, Ni's fitted energy, V's fitted energy and solid Br₂.", "Our list of phases has no other structure of this formula, so none was compared.", "In our tests on five chlorides and bromides, the gap in r²SCAN with a U was up to 1.5 eV too narrow.", "r²SCAN+U+rVV10 can choose the wrong magnetic order, or give one to a crystal that really has none.", "With a U, an order of the d orbitals can distort a crystal far more than it really does."], "caution": "Some of these results are doubtful; see the notes after them.", "structure": {"cell": {"a": 6.571, "b": 11.364, "c": 8.171, "beta": 90.35}, "sites": [["Cs", "2a", 0, 0, 0], ["Ni", "2b", 0, 0.6671, 0.5], ["V", "2b", 0, 0.3317, 0.5], ["Br", "4c", 0.1316, 0.4999, 0.6798], ["Br", "4c", 0.1815, 0.1833, 0.6783], ["Br", "4c", 0.1815, 0.8194, 0.6779]], "relaxed_in": "r²SCAN+U+rVV10 (U = 2.4 eV on Ni and 1 eV on V)", "before_relaxation": {"source": "a calculated one from the Alexandria database", "space_group": "P312", "cell": {"a": 6.668, "c": 8.256}, "sites": [["Cs", "1a", 0, 0, 0], ["Ni", "1d", "1/3", "2/3", 0.5], ["V", "1f", "2/3", "1/3", 0.5], ["Br", "6l", 0.3716, 0.0004, 0.6755]]}}, "values": {"formation_energy_eV_per_atom": -1.12, "energy_above_hull_meV_per_atom": 64, "band_gap_eV": 1.35, "gap_is_direct": false, "least_direct_gap_eV": 1.38, "density_g_per_cm3": 3.93, "volume_Å3_per_atom": 33.89, "magnetic_order": "ferrimagnetic", "kind_of_order_is_decided_in_this_method": true, "net_moment_μB_per_formula_unit": 0.0, "dimensions_of_bonding": 3, "is_polar": false, "nearest_neighbours_Å": {"V–Br": 2.52, "Ni–Br": 2.55, "Cs–Br": 3.55}, "neighbours": {"Cs": "6 Br (4 at 3.55 and 2 at 3.57 Å)", "Ni": "6 Br (4 at 2.55 and 2 at 2.56 Å) [NiBr₆ octahedron, angles 84 to 96°]", "V": "6 Br (2 at 2.52 and 4 at 2.56 Å) [VBr₆ octahedron, angles 83 to 96°]", "Br1": "1 Ni at 2.55 Å, 1 V at 2.56 Å (Ni–Br–V 97°) and 1 Cs at 3.55 Å", "Br2": "1 V at 2.52 Å, 1 Ni at 2.56 Å (V–Br–Ni 96°) and 1 Cs at 3.57 Å", "Br3": "1 Ni at 2.55 Å, 1 V at 2.56 Å (Ni–Br–V 95°) and 1 Cs at 3.55 Å"}, "shortest_distances_of_other_pairs_Å": {"Ni–V": 3.78}, "lowest_mixture_of_other_formulas": [{"formula": "Cs3V2Br9", "space_group": "P6_3/mmc", "share_of_atoms": 0.518, "formation_energy_eV_per_atom": -1.555, "structure_is_by_analogy": true}, {"formula": "NiBr2", "space_group": "R-3m", "share_of_atoms": 0.333, "formation_energy_eV_per_atom": -0.666, "structure_is_from": "the Materials Project"}, {"formula": "VBr3", "space_group": "P-1", "share_of_atoms": 0.148, "formation_energy_eV_per_atom": -1.048, "structure_is_by_analogy": true}], "energy_above_that_mixture_meV_per_atom": 64}, "notes_on_the_results": {"notes": ["The crystal's relaxation began in space group P312 with 9 atoms in the primitive cell, and didn't keep that symmetry.", "Through its 6 Br, Ni shares edges with 3 V. Through its 6 Br, V shares edges with 3 Ni. That count leaves out Cs.", "Occupations of the d shells' natural orbitals, out of 1 for each spin, with U = 2.4 eV on Ni and 1 eV on V: Ni, majority 1.00 × 5 and minority 1.00 × 3, 0.20, 0.19; V, majority 0.99 × 2, 0.33, 0.30, 0.15 and minority 0.24, 0.23, 0.09, 0.06 × 2.", "The electrons with a U may settle in several states, and this is the lowest that a search found in this cell. The orbitals with a U have less symmetry than the starting structure, and the atoms were free to follow.", "The band gap is indirect, from a point near k = (0, 0.33, 0) to the zone-boundary point k = (0, 1, 0). Both edges of the gap belong to the spin of the negative moments. The least direct gap within one spin lies at the zone-boundary point k = (0, 1, 0). Here k is in the reciprocal axes of the conventional cell."]}, "run_times": {"relaxation_and_ground_state": ["The learned potential PET-OMat, first guess at the structure, which DFT may not use (9 atoms): 8 s on 4 vCPUs (AMD EPYC).", "r²SCAN+U+rVV10 single point (9 atoms, 48 k-points, spin-polarised): 79 s on 4 vCPUs (Intel Xeon).", "r²SCAN+U+rVV10 search for the lowest filling of the orbitals, 3 runs (9 atoms, 12 k-points, spin-polarised, light settings): 40 s to 9.1 min each on 4 vCPUs (Intel Xeon), summing to 14 min.", "r²SCAN+U+rVV10 single point, 15 runs (9 atoms): from 15 s (32 k-points, light settings) to 55 s (48 k-points, spin-polarised) on 4 vCPUs (Intel Xeon), summing to 7.0 min.", "r²SCAN+U+rVV10 single point, 10 runs (18 atoms, spin-polarised, light settings): from 13 s (20 k-points) to 27 s (18 k-points) on 16 vCPUs (Intel Xeon), summing to 3.1 min.", "r²SCAN+U+rVV10 relaxation, 6 runs (spin-polarised): from 19 s (9 atoms, 32 k-points, 4 steps) to 79 s (18 atoms, 72 k-points, 4 steps) on 16 vCPUs (Intel Xeon), summing to 3.7 min.", "r²SCAN+U+rVV10 single point with band energies, 2 runs (9 atoms, 144 k-points, spin-polarised): 21 s (bands at 30 k-points) and 32 s (bands at 76 k-points) on 16 vCPUs (Intel Xeon).", "Together these used 3.6 vCPU-hours."]}}